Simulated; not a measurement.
{"formula": "TaV2", "space_group": "Fd-3m", "property": "phonon spectrum", "method": {"name": "harmonic phonons by finite displacements in r²SCAN", "program": "The DFT code for the forces and phonopy 4.13 for the interpolation, with our own scripts for the force constants and sums", "known_error": "In our tests on crystals that r²SCAN makes metals without moments, the entropy at 298 K was typically 2% from the measured one and at worst 13% too low (13 crystals), the highest optical frequency at Γ, without any longitudinal shift, typically 4% and at worst 14% (14), and the zone's boundary wasn't tested."}, "notes": ["The force constants are from frozen waves at 3 distinct wavevectors, on a superlattice that is at least 10 Å across.", "The electrons are smeared by 0.15 eV, which weakens any anomaly that comes from the Fermi surface.", "The sums over the modes are given whether or not the crystal survives to each temperature, and leave out anharmonicity, thermal expansion and the electrons' part.", "The k-points can move a metal's low modes far: in our tests a denser mesh raised one by half in one metal, and made a large imaginary one real in another.", "An instability that the Fermi surface causes between the calculated wavevectors could be missed, as could a weak one to a uniform strain.", "The Debye temperature is that of a Debye spectrum with the same mean frequency, and can lie far from the usual one, which rests on the sound waves.", "The dispersion's lines are in the reciprocal axes of the conventional cell, and run from Γ up to the wave that doubles the primitive cell. A point with * is interpolated, which is least sure for the lowest branches, and can make a real mode imaginary.", "The values leave out spin–orbit coupling.", "The remaining notes are on the crystal's structure and ground state.", "A real form can lie above another if it is made at high pressure or temperature. DFT can also misrank two forms, as r²SCAN puts rutile above anatase, and hcp Co above bcc."], "values": {"has_imaginary_modes": false, "highest_frequency_cm-1": 361, "optical_frequencies_at_gamma_cm-1": [156, 156, 156, 165, 165, 174, 174, 174, 218, 218, 218, 278, 278, 278, 361], "frequencies_at_zone_boundary_cm-1": {"L": [83, 83, 117, 117, 128, 136, 165, 165, 213, 213, 213, 214, 216, 223, 223, 255, 255, 352], "X": [106, 106, 116, 116, 128, 128, 173, 173, 204, 204, 212, 212, 225, 225, 225, 225, 310, 310]}, "dispersion_cm-1": {"(ζ, 0, 0)": {"ζ = 0": [0, 0, 0, 156, 156, 156, 165, 165, 174, 174, 174, 218, 218, 218, 278, 278, 278, 361], "ζ = 1/4*": [26, 26, 59, 142, 153, 153, 170, 173, 175, 175, 184, 217, 217, 217, 272, 272, 279, 358], "ζ = 1/2*": [54, 54, 105, 131, 144, 144, 176, 176, 177, 180, 204, 216, 216, 216, 257, 257, 283, 347], "ζ = 3/4*": [84, 84, 125, 128, 132, 132, 175, 175, 193, 195, 212, 215, 217, 217, 239, 239, 292, 330], "ζ = 1": [106, 106, 116, 116, 128, 128, 173, 173, 204, 204, 212, 212, 225, 225, 225, 225, 310, 310]}, "(ζ, ζ, 0)": {"ζ = 0": [0, 0, 0, 156, 156, 156, 165, 165, 174, 174, 174, 218, 218, 218, 278, 278, 278, 361], "ζ = 1/4*": [36, 44, 77, 137, 144, 150, 173, 174, 175, 181, 190, 216, 217, 219, 265, 272, 273, 355], "ζ = 1/2*": [75, 84, 114, 120, 130, 140, 167, 175, 189, 202, 212, 215, 215, 225, 236, 258, 271, 343], "ζ = 3/4*": [109, 109, 110, 112, 119, 131, 165, 173, 206, 210, 211, 214, 222, 223, 224, 237, 293, 324], "ζ = 1": [106, 106, 116, 116, 128, 128, 173, 173, 204, 204, 212, 212, 225, 225, 225, 225, 310, 310]}, "(ζ, ζ, ζ)": {"ζ = 0": [0, 0, 0, 156, 156, 156, 165, 165, 174, 174, 174, 218, 218, 218, 278, 278, 278, 361], "ζ = 1/8*": [25, 25, 48, 147, 147, 154, 174, 174, 174, 176, 176, 217, 218, 218, 275, 275, 275, 359], "ζ = 1/4*": [50, 50, 90, 136, 136, 148, 172, 172, 177, 192, 192, 215, 219, 219, 264, 268, 268, 354], "ζ = 3/8*": [71, 71, 118, 124, 124, 141, 167, 167, 190, 206, 206, 214, 221, 221, 242, 259, 259, 352], "ζ = 1/2": [83, 83, 117, 117, 128, 136, 165, 165, 213, 213, 213, 214, 216, 223, 223, 255, 255, 352]}}, "density_of_states": {"bin_width_cm-1": 20, "percent_of_modes": [0, 0, 1, 3, 5, 9, 12, 2, 12, 5, 21, 11, 5, 5, 2, 1, 2, 3, 0]}, "mean_frequency_cm-1": 187, "mean_frequency_by_element_cm-1": {"Ta": 125, "V": 218}, "debye_temperature_of_the_mean_frequency_K": 359, "widest_gap_cm-1": 8, "branch_groups": [{"branches": 6, "range_cm-1": [0, 156], "kinetic_energy_percent": {"Ta": 85, "V": 15}}, {"branches": 12, "range_cm-1": [164, 361], "kinetic_energy_percent": {"V": 93}}], "zero_point_energy_meV_per_atom": 34.8, "vibrational_free_energy_meV_per_atom": {"50 K": 34, "100 K": 32, "200 K": 16, "298 K": -11, "600 K": -135, "1000 K": -359}, "vibrational_entropy_J_per_K_mol_atoms": {"50 K": 2.2, "100 K": 8.9, "200 K": 21.5, "298 K": 30.4, "600 K": 47.1, "1000 K": 59.7}, "isochoric_heat_capacity_J_per_K_mol_atoms": {"50 K": 5.3, "100 K": 14.3, "200 K": 21.2, "298 K": 23.1, "600 K": 24.5, "1000 K": 24.8}, "isochoric_specific_heat_at_298_K_J_per_g_K": 0.246, "mean_on_site_force_constant_N_per_m": {"Ta": 181, "V": 153}, "rms_displacement_along_one_axis_at_298_K_Å": {"Ta": 0.064, "V": 0.071}, "rms_displacement_along_one_axis_at_0_K_Å": {"Ta": 0.029, "V": 0.041}}, "measured": ["Measured: Debye temperature 295 K (polycrystal, from elastic constants, resonant ultrasound spectroscopy)."], "structure": {"origin_choice": 2, "cell": {"a": 7.099}, "sites": [["Ta", "8a", 0.125, 0.125, 0.125], ["V", "16d", 0.5, 0.5, 0.5]], "relaxed_in": "r²SCAN", "starting_structure": "a measured one from the Crystallography Open Database"}, "ground_state": {"method": "r²SCAN", "program": "dft", "energy_above_hull_meV_per_atom": 15, "magnetic_order": "none"}, "notes_on_the_results": {"notes": ["The zone's boundary is listed only where a wave doubles the cell. The softest mode there has 84% of its kinetic energy on Ta and 16% on V, and moves the atoms mostly across the wavevector. V moves furthest.", "The remaining notes are on the crystal's structure and ground state.", "The crystal lies 15 meV per atom above another structure of this formula, one built by analogy in space group P6_3/mmc."]}, "run_times": {"this_property": ["r²SCAN single point (6 atoms, 10×10×10 k-mesh): 7 s on 4 vCPUs (AMD EPYC).", "r²SCAN single point, 7 runs: from 22 s (6 atoms, 10×10×10 k-mesh) to 51 s (12 atoms, 500 k-points) on 16 vCPUs (AMD EPYC), summing to 4.9 min.", "phonopy, phonon spectrum and thermal properties from given force constants (6 atoms): 2 s on 4 vCPUs (AMD EPYC).", "phonopy, phonon density of states from given force constants (6 atoms): 2 s on 4 vCPUs (AMD EPYC).", "phonopy, phonon dispersion from given force constants (6 atoms): 2 s on 4 vCPUs (AMD EPYC).", "Together these used 79 vCPU-minutes."]}}